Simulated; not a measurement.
{"formula": "SrYAuS3", "space_group": "P2_1/m", "property": "spin–orbit splittings at the band edges", "method": {"name": "r²SCAN with spin–orbit coupling", "program": "dft", "known_error": "In our tests on 11 semiconductors with no atom heavier than tellurium, r²SCAN's split-off energies were typically 5% under the measured ones (in Carrier and Wei, arXiv:cond-mat/0403409), while its gaps are usually too narrow, and its spin splittings have had only one test against measurement (Sakano et al., arXiv:1205.3005)."}, "notes": ["The bands, and so the gap, were made self-consistent with spin–orbit coupling, with no atom moved.", "The crystal has an inversion, which with time reversal keeps every level twofold, so no band's spins are split.", "The remaining notes are on the crystal's structure and ground state.", "The ground state's two gaps alone don't show whether spin–orbit coupling has inverted the bands."], "caution": "The crystal's structure or ground state is in some doubt; see the notes after the results.", "values": {"r²SCAN_gap_without_the_coupling_eV": 0.32, "r²SCAN_gap_with_the_coupling_eV": 0.28, "valence_top_at": "Γ", "conduction_bottom_at": "Γ", "valence_spin_splitting_meV": 0, "valence_spin_splitting_coefficient_α_eV_Å": 0, "conduction_spin_splitting_meV": 0, "conduction_spin_splitting_coefficient_α_eV_Å": 0}, "structure": {"cell": {"a": 7.714, "b": 3.986, "c": 9.595, "beta": 106.53}, "sites": [["Sr", "2e", 0.2515, 0.25, 0.2854], ["Y", "2e", 0.6893, 0.25, 0.1615], ["Au", "2e", 0.126, 0.25, 0.5844], ["S", "2e", 0.061, 0.25, 0.8277], ["S", "2e", 0.5701, 0.25, 0.8653], ["S", "2e", 0.6927, 0.25, 0.4568]], "relaxed_in": "r²SCAN", "starting_structure": "a calculated one from the Open Quantum Materials Database"}, "ground_state": {"method": "r²SCAN", "program": "dft", "energy_above_hull_meV_per_atom": 86, "magnetic_order": "none"}, "notes_on_the_results": {"notes": ["Without the coupling, neither edge is a threefold level that lies clear of the other bands, so no split-off energy is given.", "The remaining notes are on the crystal's structure and ground state.", "In r²SCAN, a gap as narrow as this crystal's is often half the real one, or less."]}, "run_times": {"this_property": ["r²SCAN+SOC single point with band energies (12 atoms, 60 k-points, with a search for the band edges over many further k-points): 13 s on 16 vCPUs (AMD EPYC)."]}}